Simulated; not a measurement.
{"material": "monolayer WSSe (Se side down) on Pd(110)", "family": "contacts to monolayer semiconductors", "design": {"channel": "Se-down-WSSe", "contact": "Pd", "face": "(110)"}, "system": "monolayer WSSe (Se side down) on Pd(110)", "channel": "WSSe (Se side down)", "contact": "Pd", "contact_structure": "fcc", "contact_face": "(110)", "method": "One unstrained sheet on a slab of the contact, relaxed in r²SCAN+rVV10 by our DFT code, with 0.1 eV of Gaussian smearing, from a structure that the learned potential PET-MAD had chosen and relaxed. The Fermi level and the electrostatic potential are from r²SCAN+rVV10 single points in our DFT code. The work of separation is from r²SCAN+rVV10 single points on the whole and its two parts, in our DFT code. The free sheet's HSE06 band edges, from our DFT code, with corrections for spin–orbit coupling and the k-mesh from r²SCAN+rVV10 in VASP 6.6.1 (our patched build), are placed by the electrostatic potential at the sheet's innermost atoms. The values are the cells' weighted mean. The sheet can shift the work function even of this contact's underside, so that is taken from a single point on each bare slab, with the contact's atoms left in place, in r²SCAN+rVV10 in our DFT code. The change in the vacuum level is counted from that bare underside too, so it includes any change that the sheet makes by moving the contact's top atoms.", "check_against_measurements": {"summary": "Against published spectra of 18 monolayers on clean conductors (such as those of Bruix et al.), hole barriers were 0.20 eV off (root mean square, and 0.64 at worst), and the change from one channel to another 0.13 eV off, while three monolayer transistors' electron barriers (Xing et al. and Liu et al.) were 0.16 to 0.63 eV under the calculated ones. The change from one contact to another is much less sure: in those spectra it was 0.23 eV off, no better than predicting no change (0.20), and in devices, mostly of thicker flakes that were calculated as one sheet, it was 0.34 eV off against 0.42, a gain that rests on one laboratory's series, with only 5 of 14 large calculated changes measured at half their size or more. One more measured contact gave no result, as its relaxation didn't settle. A later comparison, with one spectrum each of MoSSe, WSSe, PtTe₂, phosphorene, arsenene and PbI₂ (such as that of Sakano et al.), was worse: their hole barriers were 0.38 eV off (0.73 for phosphorene), and a change of channel 0.41 eV, against 0.73 for predicting none. Beyond those, only the dichalcogenides of Mo and W, PtSe₂, InSe and GaSe were compared. The other properties, the metallic compounds and most of the other contacts weren't.", "properties": {"electron barrier": {"bar": "missed, with an error of 0.23 eV in a change of contact in spectra, against 0.20 for predicting no change, though it met the bar in devices and, over all the spectra, for a change of channel", "least_change_taken_as_resolved": "0.45 eV"}, "hole barrier": {"bar": "missed, with an error of 0.23 eV in a change of contact in spectra, against 0.20 for predicting no change, though it met the bar in devices and, over all the spectra, for a change of channel", "least_change_taken_as_resolved": "0.45 eV"}}, "failed": {"a barrier's change between two contacts, against spectra": "an error in a change of 0.23 eV, against a bar of 0.40 and 0.20 for predicting no change, though it beat that against devices"}}, "limits": "This is an ideal, clean and static contact to an undoped sheet, unlike a metal that is evaporated straight onto one. The free sheet's edges are moved rigidly, which leaves out the contact's screening of the gap and the mixing of their states. Barriers read from transistors can be far lower. Only pure Fe, Co and Ni have spin, and no charge density wave is looked for, though a contact's free top layer can relax into one. A thin slab's work function and the change in its vacuum level swing with its thickness, and the sheet can settle differently on each slab. Here the two slabs' changes are 0.14 eV apart (2.9% of the work function).", "notes": ["its edges are moved with the potential at its middle, so once carriers enter a band that lies on one side, the barriers can be off by about 0.3 eV"], "caution": "Some of these results are doubtful; see the notes after them.", "definitions": "The electron barrier is the sheet's conduction edge less the Fermi level, and the hole barrier the Fermi level less its valence edge. The spacing is between the two facing planes of atoms. The work of separation parts the two without letting either relax.", "free_sheet": {"structure": "Janus 2H", "lattice_A": [3.233, 3.233], "ionisation_energy_eV": 5.216, "electron_affinity_eV": 3.286}, "values": {"electron_barrier_eV": 1.234, "hole_barrier_eV": 0.696, "work_function_of_slab_underside_eV": 4.897, "vacuum_level_change_on_adding_sheet_eV": 0.304, "rigid_work_of_separation_J_per_m2": 1.388, "spacing_between_outer_planes_A": 2.313}, "cells": [{"contact_thickness": "6 planes", "contact_strains": [0.0181, -0.0302], "area_A2": 63.36, "weight": 0.5, "values": {"electron_barrier_eV": 1.239, "hole_barrier_eV": 0.691, "work_function_of_slab_underside_eV": 4.83, "vacuum_level_change_on_adding_sheet_eV": 0.375, "rigid_work_of_separation_J_per_m2": 1.434, "spacing_between_outer_planes_A": 2.313}, "largest_force_eV_per_A": 0.033, "structure_from_learned_potential": {"cell_A": [[0.0, 5.6, 0.0], [-11.315, -2.8, 0.0], [0.0, 0.0, 26.5]], "symbols": ["W", "S", "Se", "W", "S", "Se", "W", "S", "Se", "W", "S", "Se", "W", "S", "Se", "W", "S", "Se", "W", "S", "Se", "Pd", "Pd", "Pd", "Pd", "Pd", "Pd", "Pd", "Pd", "Pd", "Pd", "Pd", "Pd", "Pd", "Pd", "Pd", "Pd", "Pd", "Pd", "Pd", "Pd", "Pd", "Pd", "Pd", "Pd", "Pd", "Pd", "Pd", "Pd", "Pd", "Pd", "Pd", "Pd", "Pd", "Pd", "Pd", "Pd"], "positions_A": [[-9.721, 3.814, 17.957], [-9.722, 5.675, 19.5], [-9.738, 5.664, 16.237], [-6.486, 3.812, 17.956], [-6.492, 5.678, 19.493], [-6.511, 5.668, 16.25], [-8.112, 6.608, 17.966], [-8.103, 8.48, 19.494], [-8.1, 8.467, 16.271], [-3.254, 3.808, 17.966], [-3.262, 5.68, 19.494], [-3.264, 5.667, 16.272], [-4.88, 6.612, 17.956], [-4.874, 8.477, 19.494], [-4.854, 8.467, 16.249], [-0.025, 3.803, 17.973], [-0.024, 5.68, 19.496], [-0.025, 5.666, 16.284], [-1.644, 6.614, 17.957], [-1.643, 8.475, 19.5], [-1.629, 8.464, 16.236], [-0.001, 0.006, 13.888], [-3.744, 0.001, 13.901], [-7.514, 0.001, 13.952], [-0.003, 2.807, 14.022], [-3.798, 2.801, 13.962], [-7.572, 2.8, 13.905], [-9.436, 1.382, 12.555], [-1.881, 4.182, 12.554], [-5.655, 4.198, 12.551], [-9.433, -1.378, 12.559], [-1.883, 1.422, 12.559], [-5.659, 1.402, 12.552], [-7.544, 0.0, 11.178], [0.0, 2.8, 11.178], [-3.772, 2.8, 11.178], [-7.544, 2.8, 11.178], [0.0, 0.0, 11.178], [-3.772, 0.0, 11.178], [-5.658, -1.4, 9.744], [-9.43, -1.4, 9.744], [-1.886, 1.4, 9.744], [-5.658, 1.4, 9.744], [-9.43, 1.4, 9.744], [-1.886, 4.2, 9.744], [-3.772, 2.8, 8.312], [-7.544, 2.8, 8.312], [0.0, 0.0, 8.312], [-3.772, 0.0, 8.312], [-7.544, 0.0, 8.312], [0.0, 2.8, 8.312], [-1.886, 1.4, 7.0], [-5.658, 1.4, 7.0], [-9.43, 1.4, 7.0], [-1.886, 4.2, 7.0], [-5.658, -1.4, 7.0], [-9.43, -1.4, 7.0]]}, "structure_after_dft": {"cell_A": [[0.0, 5.6, 0.0], [-11.315, -2.8, 0.0], [0.0, 0.0, 26.5]], "symbols": ["W", "S", "Se", "W", "S", "Se", "W", "S", "Se", "W", "S", "Se", "W", "S", "Se", "W", "S", "Se", "W", "S", "Se", "Pd", "Pd", "Pd", "Pd", "Pd", "Pd", "Pd", "Pd", "Pd", "Pd", "Pd", "Pd", "Pd", "Pd", "Pd", "Pd", "Pd", "Pd", "Pd", "Pd", "Pd", "Pd", "Pd", "Pd", "Pd", "Pd", "Pd", "Pd", "Pd", "Pd", "Pd", "Pd", "Pd", "Pd", "Pd", "Pd"], "positions_A": [[-9.72, 3.829, 17.936], [-9.727, 5.679, 19.474], [-9.739, 5.672, 16.204], [-6.483, 3.817, 17.937], [-6.498, 5.682, 19.465], [-6.513, 5.673, 16.225], [-8.118, 6.605, 17.942], [-8.103, 8.484, 19.461], [-8.097, 8.475, 16.249], [-3.25, 3.804, 17.942], [-3.264, 5.684, 19.46], [-3.269, 5.675, 16.251], [-4.884, 6.618, 17.937], [-4.87, 8.481, 19.466], [-4.854, 8.473, 16.223], [-0.026, 3.798, 17.945], [-0.026, 5.685, 19.458], [-0.026, 5.676, 16.264], [-1.647, 6.63, 17.936], [-1.64, 8.479, 19.475], [-1.63, 8.472, 16.203], [-0.002, -0.007, 13.866], [-3.753, -0.007, 13.881], [-7.524, -0.005, 13.938], [0.002, 2.799, 13.996], [-3.792, 2.795, 13.945], [-7.566, 2.793, 13.884], [-9.436, 1.38, 12.556], [-1.88, 4.179, 12.557], [-5.654, 4.2, 12.555], [-9.432, -1.38, 12.561], [-1.884, 1.421, 12.561], [-5.662, 1.402, 12.555], [-7.544, 0.0, 11.162], [0.0, 2.8, 11.162], [-3.772, 2.8, 11.162], [-7.544, 2.8, 11.162], [0.0, 0.0, 11.162], [-3.772, 0.0, 11.162], [-5.658, -1.4, 9.774], [-9.43, -1.4, 9.774], [-1.886, 1.4, 9.774], [-5.658, 1.4, 9.774], [-9.43, 1.4, 9.774], [-1.886, 4.2, 9.774], [-3.772, 2.8, 8.345], [-7.544, 2.8, 8.345], [0.0, 0.0, 8.345], [-3.772, 0.0, 8.345], [-7.544, 0.0, 8.345], [0.0, 2.8, 8.345], [-1.886, 1.4, 7.052], [-5.658, 1.4, 7.052], [-9.43, 1.4, 7.052], [-1.886, 4.2, 7.052], [-5.658, -1.4, 7.052], [-9.43, -1.4, 7.052]]}}, {"contact_thickness": "7 planes", "contact_strains": [0.0181, -0.0302], "area_A2": 63.36, "weight": 0.5, "values": {"electron_barrier_eV": 1.228, "hole_barrier_eV": 0.702, "work_function_of_slab_underside_eV": 4.963, "vacuum_level_change_on_adding_sheet_eV": 0.234, "rigid_work_of_separation_J_per_m2": 1.343, "spacing_between_outer_planes_A": 2.313}, "largest_force_eV_per_A": 0.03, "structure_from_learned_potential": {"cell_A": [[0.0, 5.6, 0.0], [-11.315, -2.8, 0.0], [0.0, 0.0, 27.909]], "symbols": ["W", "S", "Se", "W", "S", "Se", "W", "S", "Se", "W", "S", "Se", "W", "S", "Se", "W", "S", "Se", "W", "S", "Se", "Pd", "Pd", "Pd", "Pd", "Pd", "Pd", "Pd", "Pd", "Pd", "Pd", "Pd", "Pd", "Pd", "Pd", "Pd", "Pd", "Pd", "Pd", "Pd", "Pd", "Pd", "Pd", "Pd", "Pd", "Pd", "Pd", "Pd", "Pd", "Pd", "Pd", "Pd", "Pd", "Pd", "Pd", "Pd", "Pd", "Pd", "Pd", "Pd", "Pd", "Pd", "Pd"], "positions_A": [[-9.721, 3.815, 19.367], [-9.722, 5.676, 20.909], [-9.738, 5.665, 17.647], [-6.486, 3.813, 19.366], [-6.492, 5.678, 20.903], [-6.51, 5.669, 17.66], [-8.112, 6.609, 19.376], [-8.103, 8.481, 20.904], [-8.101, 8.468, 17.681], [-3.254, 3.809, 19.376], [-3.262, 5.681, 20.904], [-3.264, 5.668, 17.682], [-4.879, 6.612, 19.366], [-4.874, 8.478, 20.903], [-4.855, 8.468, 17.659], [-0.025, 3.804, 19.382], [-0.024, 5.681, 20.906], [-0.025, 5.667, 17.694], [-1.644, 6.615, 19.367], [-1.643, 8.476, 20.909], [-1.629, 8.465, 17.646], [-0.001, 0.005, 15.296], [-3.747, 0.0, 15.308], [-7.518, 0.001, 15.359], [-0.003, 2.806, 15.427], [-3.794, 2.801, 15.369], [-7.569, 2.8, 15.312], [-9.436, 1.382, 13.969], [-1.881, 4.182, 13.968], [-5.655, 4.198, 13.966], [-9.433, -1.379, 13.973], [-1.884, 1.422, 13.972], [-5.659, 1.401, 13.966], [-7.544, 0.0, 12.576], [0.0, 2.8, 12.576], [-3.772, 2.8, 12.576], [-7.544, 2.8, 12.576], [0.0, 0.0, 12.576], [-3.772, 0.0, 12.576], [-5.658, -1.4, 11.163], [-9.43, -1.4, 11.163], [-1.886, 1.4, 11.163], [-5.658, 1.4, 11.163], [-9.43, 1.4, 11.163], [-1.886, 4.2, 11.163], [-3.772, 2.8, 9.752], [-7.544, 2.8, 9.752], [0.0, 0.0, 9.752], [-3.772, 0.0, 9.752], [-7.544, 0.0, 9.752], [0.0, 2.8, 9.752], [-1.886, 1.4, 8.314], [-5.658, 1.4, 8.314], [-9.43, 1.4, 8.314], [-1.886, 4.2, 8.314], [-5.658, -1.4, 8.314], [-9.43, -1.4, 8.314], [0.0, 0.0, 7.0], [-3.772, 0.0, 7.0], [-7.544, 0.0, 7.0], [0.0, 2.8, 7.0], [-3.772, 2.8, 7.0], [-7.544, 2.8, 7.0]]}, "structure_after_dft": {"cell_A": [[0.0, 5.6, 0.0], [-11.315, -2.8, 0.0], [0.0, 0.0, 27.909]], "symbols": ["W", "S", "Se", "W", "S", "Se", "W", "S", "Se", "W", "S", "Se", "W", "S", "Se", "W", "S", "Se", "W", "S", "Se", "Pd", "Pd", "Pd", "Pd", "Pd", "Pd", "Pd", "Pd", "Pd", "Pd", "Pd", "Pd", "Pd", "Pd", "Pd", "Pd", "Pd", "Pd", "Pd", "Pd", "Pd", "Pd", "Pd", "Pd", "Pd", "Pd", "Pd", "Pd", "Pd", "Pd", "Pd", "Pd", "Pd", "Pd", "Pd", "Pd", "Pd", "Pd", "Pd", "Pd", "Pd", "Pd"], "positions_A": [[-9.72, 3.83, 19.342], [-9.727, 5.681, 20.88], [-9.738, 5.675, 17.611], [-6.483, 3.82, 19.345], [-6.498, 5.684, 20.873], [-6.513, 5.677, 17.633], [-8.117, 6.608, 19.349], [-8.104, 8.486, 20.868], [-8.096, 8.478, 17.656], [-3.251, 3.807, 19.35], [-3.263, 5.686, 20.867], [-3.271, 5.679, 17.658], [-4.884, 6.621, 19.344], [-4.87, 8.484, 20.874], [-4.854, 8.477, 17.63], [-0.026, 3.801, 19.351], [-0.026, 5.687, 20.864], [-0.025, 5.679, 17.669], [-1.646, 6.631, 19.342], [-1.64, 8.481, 20.88], [-1.631, 8.475, 17.61], [-0.002, -0.008, 15.27], [-3.753, -0.01, 15.287], [-7.528, -0.008, 15.346], [0.001, 2.798, 15.403], [-3.786, 2.794, 15.353], [-7.565, 2.791, 15.29], [-9.436, 1.38, 13.957], [-1.881, 4.179, 13.956], [-5.654, 4.199, 13.956], [-9.431, -1.38, 13.961], [-1.885, 1.42, 13.962], [-5.662, 1.401, 13.958], [-7.544, 0.0, 12.566], [0.0, 2.8, 12.566], [-3.772, 2.8, 12.566], [-7.544, 2.8, 12.566], [0.0, 0.0, 12.566], [-3.772, 0.0, 12.566], [-5.658, -1.4, 11.169], [-9.43, -1.4, 11.169], [-1.886, 1.4, 11.169], [-5.658, 1.4, 11.169], [-9.43, 1.4, 11.169], [-1.886, 4.2, 11.169], [-3.772, 2.8, 9.776], [-7.544, 2.8, 9.776], [0.0, 0.0, 9.776], [-3.772, 0.0, 9.776], [-7.544, 0.0, 9.776], [0.0, 2.8, 9.776], [-1.886, 1.4, 8.353], [-5.658, 1.4, 8.353], [-9.43, 1.4, 8.353], [-1.886, 4.2, 8.353], [-5.658, -1.4, 8.353], [-9.43, -1.4, 8.353], [0.0, 0.0, 7.055], [-3.772, 0.0, 7.055], [-7.544, 0.0, 7.055], [0.0, 2.8, 7.055], [-3.772, 2.8, 7.055], [-7.544, 2.8, 7.055]]}}], "notes_on_the_results": {"notes": ["the sheet is polar, so its ionisation energy and affinity are those of the side that faces the contact; on the free sheet's far side the vacuum level differs from that side's by +0.71 eV, in r²SCAN+rVV10", "the sheet is chemically bound, by over 1 J/m², so mixed states may lie in its gap, and the barriers only say where the free sheet's edges would lie"]}, "run_times": ["starting structure from the learned potential PET-MAD, 2 runs (57 to 63 atoms): 36 to 42 s each on 16 vCPUs (AMD EPYC).", "r²SCAN+rVV10 relaxation in our DFT code, 2 runs (57 to 63 atoms): 313 to 391 s each on 16 vCPUs (Intel Xeon).", "r²SCAN+rVV10 single point in our DFT code, 2 runs (57 to 63 atoms): 203 to 306 s each on 16 vCPUs (AMD EPYC).", "r²SCAN+rVV10 single points on the whole and its two parts in our DFT code, 2 runs (57 to 63 atoms): 124 to 237 s each on 16 vCPUs (AMD EPYC).", "single point in r²SCAN+rVV10, in our DFT code, 2 runs (36 to 42 atoms): 61 to 94 s each on 8 vCPUs (AMD EPYC)."]}